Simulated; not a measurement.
{"formula": "IrSiTe", "space_group": "P2_1/c", "property": "band gap under pressure", "method": {"name": "r²SCAN, from cells of slightly less and more volume with the shape and atoms relaxed, at 0 K", "program": "dft", "known_error": "In our tests of r²SCAN on nine mostly stiff crystals without moments, the gap's dE/d ln V was on average 1.0 eV from the measured one and its dE/dP 7 meV per GPa, though a soft crystal's error per GPa can be many times that."}, "notes": ["The slopes leave out spin–orbit coupling, which can change them."], "caution": "The crystal's structure or ground state is in some doubt; see the notes after the results.", "values": {"gap_slope_with_pressure_meV_per_GPa": 11.7, "gap_slope_with_log_volume_eV": -1.66, "least_direct_gap_slope_with_log_volume_eV": -2.56, "hydrostatic_bulk_modulus_GPa": 143}, "structure": {"cell": {"a": 6.359, "b": 6.289, "c": 6.363, "beta": 113.54}, "sites": [["Ir", "4e", 0.2108, 0.0159, 0.2058], ["Si", "4e", 0.1429, 0.1477, 0.8328], ["Te", "4e", 0.3405, 0.6191, 0.1417]], "relaxed_in": "r²SCAN", "starting_structure": "a calculated one from the Alexandria database"}, "ground_state": {"method": "r²SCAN", "program": "dft", "energy_above_hull_meV_per_atom": 0, "band_gap_eV": 1.13, "band_gap_with_spin_orbit_eV": 1.11, "magnetic_order": "none"}, "notes_on_the_results": {"notes": ["With 2% less and more volume (steps of 0.02 in ln V), and the shape and atoms relaxed, the pressure changes by +2.99 and −2.71 GPa, which is a bulk modulus of 143 GPa. Each 1% of volume changes a by 0.37%, b by 0.28% and c by 0.31%, and the angles too.", "The r²SCAN gap changes by +34 meV when squeezed and by −33 meV when stretched, so dE/d ln V is −1.66 eV and dE/dP is 11.7 meV per GPa.", "The least direct gap changes by +52 meV when squeezed and by −51 meV when stretched, so its dE/d ln V is −2.56 eV and its dE/dP is 18.0 meV per GPa.", "The remaining notes are on the crystal's structure and ground state.", "Without spin–orbit coupling, a narrow gap in r²SCAN of a compound of Sb, Te, Hg or Tl can be too wide as well as too narrow."]}, "run_times": {"this_property": ["r²SCAN relaxation in a fixed cell, 7 runs (12 atoms, 180 k-points): from 9 s (1 step) to 46 s (6 steps) on 16 vCPUs, summing to 3.6 min.", "r²SCAN single point with band energies, 3 runs (12 atoms): from 14 s (48 k-points, bands at 56 k-points) to 19 s (40 k-points, bands at 62 k-points) on 4 vCPUs (AMD EPYC), summing to 47 s.", "Together these used 61 vCPU-minutes."]}}